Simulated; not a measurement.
{"formula": "Cs3Nb2AsSe11", "space_group": "Cc", "property": "electric field gradients and quadrupole couplings", "method": {"name": "r²SCAN+rVV10", "program": "dft", "known_error": "In our tests on 74 crystals, 83 quadrupole couplings of various elements lay typically 10% from the measured ones, and within 25% four times in five, though small ones can be far off."}, "notes": ["The gradients are for atoms at rest. Vzz is the tensor's principal value of largest size. A coupling is the size of eQVzz/h, for the isotope's tabulated quadrupole moment Q (Stone, IAEA, INDC(NDS)-0833, 2021). A site's number counts its element's sites in the structure's order.", "The remaining notes are on the crystal's structure and ground state.", "The gap in r²SCAN+rVV10 is typically 20 to 30% too narrow, by our tests."], "caution": "Some of these results are doubtful; see the notes after them.", "values": {"sites": {"Cs1": {"Vzz_1e21_V_per_m2": 2.19, "asymmetry": 0.91, "isotope": "133Cs", "quadrupole_coupling_size_MHz": 0.181, "highest_NQR_line_MHz": 0.035}, "Cs2": {"Vzz_1e21_V_per_m2": -6.85, "asymmetry": 0.74, "isotope": "133Cs", "quadrupole_coupling_size_MHz": 0.568, "highest_NQR_line_MHz": 0.115}, "Cs3": {"Vzz_1e21_V_per_m2": -6.28, "asymmetry": 0.57, "isotope": "133Cs", "quadrupole_coupling_size_MHz": 0.521, "highest_NQR_line_MHz": 0.108}, "Nb1": {"Vzz_1e21_V_per_m2": -2.32, "asymmetry": 0.66, "isotope": "93Nb", "quadrupole_coupling_size_MHz": 18.0, "highest_NQR_line_MHz": 2.89}, "Nb2": {"Vzz_1e21_V_per_m2": 4.1, "asymmetry": 0.47, "isotope": "93Nb", "quadrupole_coupling_size_MHz": 31.7, "highest_NQR_line_MHz": 5.19}, "As": {"Vzz_1e21_V_per_m2": -17.4, "asymmetry": 0.58, "Vzz_axis": "at 58° to its shortest bond (to Se)", "isotope": "75As", "quadrupole_coupling_size_MHz": 131, "highest_NQR_line_MHz": 69.0}, "Se1": {"Vzz_1e21_V_per_m2": -7.99, "asymmetry": 0.59}, "Se2": {"Vzz_1e21_V_per_m2": 48.1, "asymmetry": 0.54}, "Se3": {"Vzz_1e21_V_per_m2": 36.8, "asymmetry": 0.7}, "Se4": {"Vzz_1e21_V_per_m2": -8.48, "asymmetry": 0.39}, "Se5": {"Vzz_1e21_V_per_m2": 48.0, "asymmetry": 0.4}, "Se6": {"Vzz_1e21_V_per_m2": 44.3, "asymmetry": 0.74}, "Se7": {"Vzz_1e21_V_per_m2": 44.8, "asymmetry": 0.5}, "Se8": {"Vzz_1e21_V_per_m2": 47.4, "asymmetry": 0.6}, "Se9": {"Vzz_1e21_V_per_m2": 43.8, "asymmetry": 0.25}, "Se10": {"Vzz_1e21_V_per_m2": 32.5, "asymmetry": 0.65}, "Se11": {"Vzz_1e21_V_per_m2": 36.5, "asymmetry": 0.52}}}, "structure": {"cell": {"a": 15.275, "b": 13.748, "c": 10.223, "beta": 98.51}, "sites": [["Cs", "4a", 0, 0.0682, 0], ["Cs", "4a", 0.1064, 0.4217, 0.7595], ["Cs", "4a", 0.2501, 0.0761, 0.6695], ["Nb", "4a", 0.1967, 0.2325, 0.2742], ["Nb", "4a", 0.3784, 0.2998, 0.0877], ["As", "4a", 0.4628, 0.1658, 0.8279], ["Se", "4a", 0.0268, 0.1659, 0.6712], ["Se", "4a", 0.0874, 0.31, 0.0856], ["Se", "4a", 0.1132, 0.3379, 0.4324], ["Se", "4a", 0.1305, 0.0868, 0.3299], ["Se", "4a", 0.2024, 0.2122, 0.0195], ["Se", "4a", 0.2929, 0.4608, 0.029], ["Se", "4a", 0.3005, 0.4055, 0.2478], ["Se", "4a", 0.3229, 0.2586, 0.4736], ["Se", "4a", 0.3638, 0.1716, 0.2918], ["Se", "4a", 0.3907, 0.1115, 0.013], ["Se", "4a", 0.3954, 0.3221, 0.8352]], "relaxed_in": "r²SCAN+rVV10", "starting_structure": "a measured one from the Crystallography Open Database"}, "ground_state": {"method": "r²SCAN+rVV10", "program": "dft", "energy_above_hull_meV_per_atom": 0, "magnetic_order": "none"}, "notes_on_the_results": {"notes": ["By Löwdin's projections, As's p orbital along the axis of Vzz holds 1.16 electrons, and the two across it 0.88 each on average. These counts move charge from anions to cations, so they compare only between sites with like neighbours, and to about 0.03 electron. In our tests such counts followed large changes of a gradient, but not always those of about 10%.", "Where the asymmetry is near 1, Vzz's sign and axis say little."]}, "run_times": {"this_property": ["r²SCAN+rVV10 single point with electric field gradients (34 atoms, 48 k-points): 76 s on 16 vCPUs (AMD EPYC).", "r²SCAN+rVV10 single point (34 atoms, 48 k-points): 1.9 min on 16 vCPUs (AMD EPYC).", "Together these used 51 vCPU-minutes."]}}